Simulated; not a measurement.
{"material": "Er on α-Ga₂O₃(11-20)", "family": "contacts to zinc oxide and gallium oxide", "design": {"semiconductor": "alpha-Ga2O3", "face": "(11-20)", "contact": "Er"}, "name": "Er on α-Ga₂O₃(11-20)", "semiconductor": "alpha-Ga2O3", "semiconductor_face": "(11-20)", "contact": "Er", "contact_structure": "hcp", "contact_space_group": "P6_3/mmc", "spin": "none, so any magnetic order is left out", "terminating_element": null, "segregated_element": null, "method": "Periodic cells of alternating semiconductor and contact, each with two interfaces and its own orientation of the contact, which takes the strain. The learned potential PET-MAD chose each cell's endings and arrangement. Our DFT code then relaxed all but the semiconductor's middle in r²SCAN (PAW, 480 eV). That build's own runs of the bulk crystals set its energies and levels against tables of the crystals' lattices, energies of formation and HSE06 band edges. Those tables and the comparison with measurements were made beforehand, with older builds of our DFT code. A barrier joins r²SCAN's Fermi level to the bulk's HSE06 band edges through the electrostatic potential in that middle, with spin–orbit coupling in the valence edge. It and the interface energy are means of the cell's two interfaces. The interface energy is against the bulk semiconductor and the strained contact, whose strain energy is r²SCAN's, at the chemical potentials given, which are in the middle of any range that is left free, and against the pure element for any added atoms. What any stress in that crystal adds to their difference is taken out. The comparison with measurements doesn't test that strain energy. The interface energy with no reservoir has each cell at the potentials that favour it least, of those that the two crystals allow. A relaxation has settled once its forces are under 0.12 eV/Å and the next step promises under 0.03 eV, or once they are under 0.35 eV/Å and two steps have gained under 0.03 eV.", "check_against_measurements": {"summary": "This method failed its comparison with measurements on such contacts. Against published electron barriers of 28 contacts on ZnO and β-Ga₂O₃, it was 0.57 eV off (root mean square), and 0.28 eV too low on average. The difference between two contacts was 0.75 eV off, which is worse than the 0.25 eV of predicting none, as it makes barriers vary with the metal far more than measured ones do. Compounds and interface energies are unchecked. That comparison came before the search was made to favour stoichiometric faces, and a rerun of most of its cases was still worse than predicting none. The calculated gaps of ZnO and β-Ga₂O₃ are only 2.50 and 4.19 eV, against a measured 3.35 (as quoted in Allen's thesis, University of Canterbury, 2008) and 4.88 (as quoted by Mock et al., Physical Review B 96, 245205, 2017), so hole barriers are probably too low. So these values are this method's, and aren't known to be a real contact's.", "properties": {}}, "notes": ["the 4f electrons of Er are held in the core, as for a trivalent atom", "every interface is clean and at 0 K; the search lets the outer 3 to 4 Å of each crystal mix, which for a reactive metal can take up most or all of the contact, as that may be only 11 Å thick", "the search is short and can miss the lowest arrangement, and the barriers have no image lowering or band bending", "the k-mesh is shifted to leave out the zone's centre, so states at a band's very edge aren't sampled; a negative barrier means that the Fermi level lies in the band, and its size is rough", "VASP supplied the band edges' small steps from the k-mesh to the true extrema, and the spin–orbit shift", "the learned potential was given Y in place of Er", "in choosing the cells, any more or less O than a stoichiometric face has was priced at whichever end of the semiconductor's range of chemical potentials favours it least"], "caution": "Some of these results are doubtful; see the notes after them.", "electron_barrier_eV": -0.05, "hole_barrier_eV": 4.68, "hse06_band_gap_eV": 4.62, "interface_energy_J_per_m2": -8.98, "interface_energy_with_no_reservoir_J_per_m2": -5.77, "values_are": "means over the cells", "cells_without_a_result": 0, "barrier_standard_error_eV": 0.27, "barrier_standard_error_is": "from the 0.27 eV by which such a contact's cells usually scatter", "chemical_potentials_against_the_elements_eV": {"Ga": -2.59, "O": -1.72, "Er": 0.0}, "cells": [{"contact_face": "(10-10)", "contact_strains_percent": [4.2, -6.3], "area_angstrom2": 38.7, "formula": "Er17Ga32O57", "electron_barrier_eV": -0.05, "hole_barrier_eV": 4.68, "interface_energy_J_per_m2": -8.98, "rough_electron_barriers_at_the_semiconductors_upper_and_lower_faces_from_the_field_in_its_middle_eV": [0.16, -0.27], "k_mesh": [6, 4, 1], "largest_force_eV_per_angstrom": 0.128, "relaxation_settled": true, "thickest_mixed_layer_angstrom": 4.0, "contact_atoms": 17, "contact_atoms_over_3.6_angstrom_from_the_semiconductors": 1, "structure_from_the_learned_potential": {"lattice_angstrom": [[5.325, 0.0, 0.0], [0.659, 7.264, 0.0], [0.214, 2.477, 36.034]], "species": ["Er", "O", "O", "O", "O", "Er", "Er", "O", "O", "O", "Er", "Er", "O", "Ga", "Ga", "Ga", "Ga", "O", "O", "O", "O", "O", "O", "Ga", "Ga", "Ga", "Ga", "O", "O", "O", "O", "O", "O", "Ga", "Ga", "Ga", "Ga", "O", "O", "O", "O", "O", "O", "Ga", "Ga", "Ga", "Ga", "O", "O", "O", "O", "O", "O", "Ga", "Ga", "Ga", "Ga", "O", "O", "O", "O", "O", "O", "Ga", "Ga", "Ga", "Ga", "O", "O", "O", "O", "O", "O", "Ga", "Ga", "Ga", "Ga", "O", "O", "O", "O", "O", "O", "Ga", "Ga", "Ga", "Ga", "O", "O", "O", "Er", "Er", "Er", "O", "O", "O", "Er", "Er", "Er", "O", "Er", "Er", "Er", "Er", "Er", "Er"], "cartesian_positions_angstrom": [[1.322, 4.729, -16.783], [5.175, 4.546, -15.18], [2.493, 4.793, -14.994], [4.723, 0.919, -15.228], [2.217, 2.387, -13.417], [1.088, 4.42, -13.288], [0.589, 0.924, -13.304], [5.257, 6.369, -12.975], [4.889, 2.785, -12.916], [2.678, 4.689, -11.865], [3.313, 2.707, -11.393], [3.912, 6.287, -11.214], [4.021, 0.911, -10.25], [1.823, 6.221, -8.948], [4.544, 4.586, -8.834], [1.55, 2.649, -8.765], [4.478, 1.1, -8.512], [0.942, 0.744, -8.049], [4.781, 2.886, -7.965], [3.141, 5.397, -7.731], [5.791, 5.441, -7.413], [3.519, 0.656, -7.019], [2.125, 2.915, -6.95], [1.905, 4.73, -6.28], [4.346, 6.153, -6.259], [1.622, 1.051, -6.218], [3.989, 2.626, -6.16], [3.88, 4.37, -5.478], [2.408, 6.55, -5.518], [5.471, 1.814, -5.282], [2.822, 1.802, -4.74], [1.198, 4.342, -4.542], [5.108, 6.552, -4.542], [1.357, 2.582, -3.738], [4.298, 1.05, -3.738], [4.627, 4.682, -3.738], [1.687, 6.214, -3.738], [0.873, 0.713, -2.982], [4.781, 2.919, -2.982], [3.157, 5.448, -2.76], [5.819, 5.448, -2.225], [3.536, 0.713, -2.003], [2.119, 2.919, -2.003], [4.349, 6.214, -1.246], [1.965, 4.682, -1.246], [1.635, 1.05, -1.246], [4.019, 2.582, -1.246], [3.865, 4.345, -0.489], [2.449, 6.551, -0.489], [5.49, 1.816, -0.267], [2.827, 1.816, 0.267], [1.203, 4.345, 0.489], [5.111, 6.551, 0.489], [1.357, 2.582, 1.246], [4.298, 1.05, 1.246], [4.627, 4.682, 1.246], [1.687, 6.214, 1.246], [0.873, 0.713, 2.003], [4.781, 2.919, 2.003], [3.157, 5.448, 2.225], [0.494, 5.448, 2.76], [3.536, 0.713, 2.982], [2.119, 2.919, 2.982], [4.349, 6.214, 3.738], [1.965, 4.682, 3.738], [1.635, 1.05, 3.738], [4.019, 2.582, 3.738], [3.86, 4.347, 4.52], [2.439, 6.551, 4.542], [5.497, 1.815, 4.724], [2.835, 1.805, 5.271], [1.212, 4.368, 5.501], [5.074, 6.561, 5.513], [1.348, 2.589, 6.169], [4.606, 4.705, 6.234], [4.309, 1.062, 6.244], [1.661, 6.199, 6.268], [4.773, 2.913, 6.931], [0.868, 0.714, 7.011], [3.113, 5.386, 7.339], [5.699, 5.453, 7.763], [2.133, 2.855, 7.922], [3.643, 0.744, 8.137], [1.751, 1.173, 8.655], [4.051, 2.74, 8.691], [4.188, 6.195, 8.741], [1.78, 4.665, 8.905], [2.369, 6.777, 9.463], [1.399, 1.869, 10.645], [4.754, 5.768, 10.495], [0.944, 7.238, 11.04], [5.469, 3.698, 11.076], [2.666, 1.948, 12.606], [1.55, 3.879, 12.807], [1.462, -0.03, 12.86], [4.197, 3.591, 12.909], [3.03, 5.345, 13.472], [0.29, 0.288, 14.679], [0.252, 3.624, 14.655], [1.383, 5.476, 15.133], [2.786, 1.581, 16.8], [2.508, 4.82, 17.006], [0.134, 3.236, 18.639], [-0.348, 6.08, 16.989], [3.588, 1.592, 21.067], [3.933, 5.387, 21.029]]}, "structure_relaxed_in_r2scan": {"lattice_angstrom": [[5.325, 0.0, 0.0], [0.659, 7.264, 0.0], [0.493, 2.212, 35.846]], "species": ["Er", "O", "O", "O", "O", "Er", "Er", "O", "O", "O", "Er", "Er", "O", "Ga", "Ga", "Ga", "Ga", "O", "O", "O", "O", "O", "O", "Ga", "Ga", "Ga", "Ga", "O", "O", "O", "O", "O", "O", "Ga", "Ga", "Ga", "Ga", "O", "O", "O", "O", "O", "O", "Ga", "Ga", "Ga", "Ga", "O", "O", "O", "O", "O", "O", "Ga", "Ga", "Ga", "Ga", "O", "O", "O", "O", "O", "O", "Ga", "Ga", "Ga", "Ga", "O", "O", "O", "O", "O", "O", "Ga", "Ga", "Ga", "Ga", "O", "O", "O", "O", "O", "O", "Ga", "Ga", "Ga", "Ga", "O", "O", "O", "Er", "Er", "Er", "O", "O", "O", "Er", "Er", "Er", "O", "Er", "Er", "Er", "Er", "Er", "Er"], "cartesian_positions_angstrom": [[1.399, 4.846, -16.648], [5.257, 4.505, -15.086], [2.568, 4.827, -14.864], [4.659, 0.926, -15.284], [2.214, 2.418, -13.492], [1.158, 4.408, -13.236], [0.658, 0.903, -13.489], [5.333, 6.363, -12.972], [4.935, 2.712, -12.914], [2.764, 4.552, -11.783], [3.289, 2.522, -11.573], [3.91, 6.27, -11.345], [3.897, 0.834, -10.198], [1.861, 6.207, -8.97], [4.58, 4.619, -8.824], [1.566, 2.652, -8.8], [4.471, 1.091, -8.524], [0.934, 0.73, -8.04], [4.733, 2.878, -7.959], [3.149, 5.406, -7.695], [5.79, 5.436, -7.329], [3.526, 0.668, -6.988], [2.113, 2.906, -6.937], [1.907, 4.726, -6.278], [4.342, 6.152, -6.251], [1.616, 1.052, -6.236], [3.98, 2.62, -6.177], [3.865, 4.356, -5.448], [2.413, 6.561, -5.485], [5.47, 1.815, -5.259], [2.821, 1.805, -4.713], [1.2, 4.347, -4.515], [5.102, 6.549, -4.51], [1.357, 2.582, -3.738], [4.298, 1.05, -3.738], [4.627, 4.682, -3.738], [1.687, 6.214, -3.738], [0.873, 0.713, -2.982], [4.781, 2.919, -2.982], [3.157, 5.448, -2.76], [5.819, 5.448, -2.225], [3.536, 0.713, -2.003], [2.119, 2.919, -2.003], [4.349, 6.214, -1.246], [1.965, 4.682, -1.246], [1.635, 1.05, -1.246], [4.019, 2.582, -1.246], [3.865, 4.345, -0.489], [2.449, 6.551, -0.489], [5.49, 1.816, -0.267], [2.827, 1.816, 0.267], [1.203, 4.345, 0.489], [5.111, 6.551, 0.489], [1.357, 2.582, 1.246], [4.298, 1.05, 1.246], [4.627, 4.682, 1.246], [1.687, 6.214, 1.246], [0.873, 0.713, 2.003], [4.781, 2.919, 2.003], [3.157, 5.448, 2.225], [0.494, 5.448, 2.76], [3.536, 0.713, 2.982], [2.119, 2.919, 2.982], [4.349, 6.214, 3.738], [1.965, 4.682, 3.738], [1.635, 1.05, 3.738], [4.019, 2.582, 3.738], [3.868, 4.354, 4.49], [2.44, 6.55, 4.523], [5.499, 1.817, 4.694], [2.838, 1.806, 5.246], [1.216, 4.367, 5.473], [5.088, 6.569, 5.482], [1.35, 2.592, 6.179], [4.617, 4.716, 6.228], [4.312, 1.06, 6.251], [1.675, 6.199, 6.291], [4.774, 2.921, 6.89], [0.873, 0.729, 7.001], [3.14, 5.403, 7.295], [5.726, 5.465, 7.731], [2.124, 2.88, 7.906], [3.635, 0.761, 8.1], [1.739, 1.208, 8.698], [4.032, 2.767, 8.663], [4.167, 6.216, 8.724], [1.726, 4.684, 8.961], [2.36, 6.772, 9.448], [1.334, 1.874, 10.571], [4.799, 5.753, 10.414], [0.894, 7.267, 11.024], [5.37, 3.676, 11.097], [2.592, 1.969, 12.581], [1.422, 3.848, 12.752], [1.4, -0.009, 12.789], [4.074, 3.651, 12.835], [2.868, 5.333, 13.421], [0.094, 0.235, 14.54], [0.118, 3.677, 14.598], [1.342, 5.475, 15.04], [2.598, 1.564, 16.524], [2.474, 4.809, 16.83], [0.02, 2.998, 18.349], [-0.347, 6.231, 17.138], [3.951, 1.286, 20.943], [4.258, 5.152, 20.872]]}}], "notes_on_the_results": {"notes": ["in cell 1 one or more of the contact's atoms have at least four O neighbours, as in their oxide, which the mixed layer's thickness can miss; the barrier is that of this reacted interface", "in cell 1 the two interfaces together hold much more O than the semiconductor's formula gives, as the search could add and remove atoms; a real contact with less O to draw on could have another barrier", "a thin film of so reactive a metal may not keep the strain whose energy is taken out of the interface energy, and that strain energy is worth about 0.1 J/m², or 2% of the interface energy", "at electron barriers under 0.27 eV the Fermi level is inside r²SCAN's own conduction band, whose electrons may hold the barrier up", "in its cell the two crystals have mixed, so the interface isn't abrupt: the barrier there is that of the mixed layer found, and not of the contact's own crystal and face, and the interface energy includes the heat of that reaction, as far as this thin cell and short search let it go", "the search could add or remove atoms at the chemical potentials given, as if from a reservoir, and the interface energy includes what that gained; had the two crystals been their only source, with pure elements left over, the same cells would give −5.77 J/m², or less if those elements reacted in turn", "in cell 1 the thin contact has sheared, changed its structure or lost its order, as most atoms in its middle have left its crystal's sites, and the interface energy includes what that gained", "the learned potential has this contact's own cell up to 4% from r²SCAN's, so its choice of cells is less sure", "the bulk lattices, and any relaxation that isn't's, with its printed forces, are from older builds, which hold a lanthanide's 4f shell in the core by other PAW files: pslibrary's, with an added f projector"]}, "run_times": ["structure search with the learned potential PET-MAD (106 atoms): 537 s on 16 vCPUs (AMD EPYC).", "r²SCAN relaxation in our DFT code (106 atoms): 214 s on 16 vCPUs (Intel Xeon).", "r²SCAN single point of a contact's cell in our DFT code (106 atoms): 60 s on 16 vCPUs (AMD EPYC).", "r²SCAN single point of the bulk semiconductor in our DFT code (10 atoms): 3 s on 16 vCPUs (AMD EPYC).", "r²SCAN single points of the bulk references in our DFT code, 4 runs (2 to 10 atoms): 3 to 8 s each on 8 vCPUs (AMD EPYC, Intel Xeon).", "r²SCAN relaxation of the bulk contact, strained and unstrained, in our DFT code (2 atoms): 90 s on 4 vCPUs (Intel Xeon)."]}